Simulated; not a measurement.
{"reaction": "[Sb(OH)₆]⁻ + C₄H₆O₆ ⇌ [Sb(C₄H₄O₆)(OH)₄]⁻ + 2 H₂O", "what": "Exchange of hydroxide, oxide or water for C₄H₆O₆, to give Sb(V) with 1 × L-tartrate, at a net charge of −1", "ligand": {"name": "L-tartrate", "as_a_neutral_molecule": "C₄H₆O₆", "SMILES_without_its_movable_protons,_and_with_its_donors_numbered": "[O-:2]C(=[O:3])[C@H]([O-:1])[C@@H]([O-:6])C([O-:4])=[O:5]"}, "about": "An equilibrium in water at 25 °C and infinite dilution, of the sort that decides what wet etches, cleans and polishes dissolve and keep in solution. A complex here has one central atom, and is given in its lowest form found, with whatever number of bound waters that has. Ions and ligands are crossed to fill series, so many of these species would really precipitate, polymerise or react further, or form too slowly to be seen, and none of that is considered.", "series": ["Exchange of hydroxide, oxide or water for C₄H₆O₆, to give M(V) with 1 × L-tartrate, at a net charge of −1", "Exchange of hydroxide, oxide or water for L, with a charge of 0, to give Sb(V) with 1 × L, at a net charge of −1", "Exchange of hydroxide, oxide or water for C₄H₆O₆, to give Sb(V) with n × L-tartrate, at a net charge of −1", "Exchange of hydroxide, oxide or water for C₄H₆O₆, to give Sb(V) with 1 × L-tartrate, at a net charge of q"], "method": {"solvent": "There are two models of the water, both inside a continuum. The fuller one gives each solute 12 explicit outer waters, beyond any that are bound to its centre. The other has no outer waters. The continuum has no hydrogen bonds, and hydrates small or highly charged ions too weakly, so without outer waters a reaction that neutralises charge is often too favourable by many powers of ten.", "structures": "The learned potential OrbMol-v2, with a cheap continuum and corrections from DFT, searched the number of bound waters, the donors, the protons' places, the shape and the conformation. The lowest forms were then relaxed in B3LYP-D4 by PySCF, in C-PCM water with SMD's radii, with def2-SVP on H to F, def2-TZVP on heavier atoms (less the main groups' f functions), and diffuse functions on N, chalcogens and halogens. They were ranked by their free energy in ωB97M-V, the main method, less 8 kJ/mol for each bound water, which is our estimate of its gain from outer waters. The lowest was given outer waters, as were any close second and any likely form with one or two more bound waters, which may last only among outer ones. The lowest of those was then taken, by that method and the potential's vibrations, or by DFT's own where those were in doubt. It's used in every method. The model with no outer waters uses the form from which that cluster was begun, which needn't be its own lowest. Except under its clusters, a species is described below as it is with no outer waters.", "outer_waters": "The learned potential searched about 250 arrangements of the outer waters on that form, and B3LYP-D4 relaxed the whole of the likeliest cluster in which the solute keeps its protons and ligands. Its vibrations are from one-sided differences of DFT's forces, less the potential's estimate of their anharmonic error. A solute X has the chemical potential of X(H₂O)₁₂, less that of (H₂O)₁₂ at a twelfth of the liquid's concentration. One minimum so stands for the liquid's many arrangements. Bound waters may come off as it relaxes, which leaves more than 12 outer ones, and those further ones are subtracted at water's own chemical potential. The solute's conformation isn't searched again among the waters, so it may keep an inner hydrogen bond that they would really open. A free ligand, or an ion with only water's ligands, usually has the mean of two or three independent searches. Any CCSD(T) value with outer waters is ωB97M-V's, plus what CCSD(T) changes in the reaction without them, in which each proton is for this counted as H₃O⁺ less H₂O. There is none if a species has another form among the waters.", "free_energies": "All methods share the terms for nuclear motion: a rigid rotor with B3LYP-D4's unscaled harmonic vibrations, from differences of its forces, with Grimme's free-rotor entropy for modes under about 100 cm⁻¹. Small imaginary wavenumbers, which waters' nearly free turns often give, count as real. The terms include the spin's multiplicity and the symmetry number, which for a complex and its clusters is that of its donors on the nearest ideal polyhedron, halved if it's chiral and its ligand isn't. A linear complex has the whole molecule's, if that is larger. Other forms, conformers and orbital degeneracy aren't counted. Solutes are at 1 mol/L, and water is the pure liquid.", "energies": "Final energies are single points by PySCF, in the def2-TZVPD basis with density fitting, in SMD's continuum of water at 25 °C, with SMD18's radii for Br and I and at least 2 Å for each metal. Elements past Kr have def2's scalar-relativistic core potentials, and there is no other relativity, no spin–orbit coupling and no counterpoise correction. The second continuum is C-PCM, with 1.2 times the van der Waals radii (1.32 Å for H, and at least 2.4 Å for metals) and no surface tensions. The values in a vacuum are on the same structures. There most ions with two or more negative charges don't bind their last electrons, which only the basis holds in. CCSD(T) is a composite estimate of its basis limit in a vacuum, with ωB97M-V's solvation energy added: Hartree–Fock in quadruple zeta, MP2's correlation extrapolated from triple and quadruple zeta (both by PySCF), and Psi4's DLPNO-CCSD(T) less its local MP2 in triple zeta, with its normal cut-offs, but for a tight one on pairs and looser ones on triples. The bases are jun-cc-pV(n+d)Z for H, B to F and Al to Cl, cc-pwCVnZ for the d block, and aug-cc-pwCVnZ less its highest diffuse shell for the heavier p block, with core potentials from Cu on. The d block's outer cores and the heavier p block's d shells are correlated, and other cores are frozen. On 14 small reactions of ours, the local approximation was 0.014 eV (0.6% of their mean size) from canonical CCSD(T) on average, and at most 0.04 eV (3%), and bound every complex a little too weakly.", "water": "With outer waters, a water molecule's chemical potential is the step from (H₂O)₁₂ to (H₂O)₁₃, by the means of about 16 searches of each. Without them, it's that of one molecule in the continuum, at 55.34 mol/L.", "properties": "Charges, spins and Wiberg's bond orders are of ωB97M-V's orbitals in SMD, in intrinsic atomic orbitals that are built on the free atoms' Hartree–Fock orbitals. The frontier levels are that calculation's too, where the lowest empty one is often a diffuse state, and the dipole is about the centre of mass.", "tests": "Of 464 species that were searched again with twice the starts, 13 came out over 14 kJ/mol lower with outer waters, which is 2.5 powers of ten in a constant, and 13 as much higher. The largest fall was 25 kJ/mol. Of 925 searches of outer waters on ions that had several, 1 ended over 25 kJ/mol above their middle one, or the lower of two. Such a stray is left out, but wouldn't be noticed in a complex with a ligand, which nearly always has only one. In 189 reactions with no outer waters, ωB97M-V/def2-QZVPPD was 2.9 kJ/mol from the main method on average (4.2% of their free energies' mean size). In 189 reactions with no outer waters, ωB97M-V by Psi4 was 0.9 kJ/mol from the main method on average (1.3% of their free energies' mean size).", "runs": "The runs below include those on rival forms, whose warnings needn't apply to the forms that are used."}, "results": [{"model": "with 12 outer waters", "equation": "[Sb(OH)₆]⁻ + C₄H₆O₆ ⇌ [Sb(C₄H₄O₆)(OH)₄]⁻ + 2 H₂O", "known_error": "We found too few measured constants of this sort to check it. As a rough guide, this is the check of our binding constants. Against 553 binding constants that were measured, or follow from measured constants, ωB97M-V's values with 12 outer waters were 2.5 powers of ten off on average (50% of their mean size), with a mean error of +1.8.", "scatter": "Independent searches of one solute's outer waters scatter by about 6 kJ/mol, which here is a standard deviation of about 1.3 in the value.", "log₁₀ K of exchange": {"ωB97M-V": 8.0, "PBE0-D3(BJ)": 8.8, "r²SCAN-D4": 7.5, "CCSD(T)": 8.7}, "agreement": "The 4 methods agree in sign, and span 1.3, or 16% of ωB97M-V's value. They share the structures and the model of the water, whose errors aren't in that spread."}, {"model": "with no outer waters", "equation": "[Sb(OH)₆]⁻ + C₄H₆O₆ ⇌ [Sb(C₄H₄O₆)(OH)₄]⁻ + 2 H₂O", "known_error": "We found too few measured constants of this sort to check it. As a rough guide, this is the check of our binding constants. Against 553 binding constants that were measured, or follow from measured constants, ωB97M-V's values with no outer waters were 9.3 powers of ten off on average (185% of their mean size), with a mean error of +9.3.", "log₁₀ K of exchange": {"ωB97M-V": 9.4, "PBE0-D3(BJ)": 10.0, "r²SCAN-D4": 9.5, "LC-ωPBE-D3(BJ)": 10.2, "CCSD(T)": 10.0}, "agreement": "The 5 methods agree in sign, and span 0.8, or 9% of ωB97M-V's value. They share the structures and the model of the water, whose errors aren't in that spread.", "in_another_continuum": {"ωB97M-V in C-PCM": 10.7}}], "free_energy's_parts_kJ_per_mol": {"ωB97M-V energy in a vacuum": -89.5, "ωB97M-V SMD solvation": 45.1, "B3LYP-D4 nuclear motion, with spin and symmetry": -9.2, "total with no outer waters": -53.6, "ωB97M-V change to the model with outer waters": 7.7, "total with 12 outer waters": -45.9}, "species": [{"species": "[Sb(OH)₆]⁻", "spin": "singlet", "coordination_number": 6, "shape": "octahedral", "bonds_to_the_centre": [{"donor": "OH", "B3LYP-D4_lengths_Å": [2.013, 2.02, 2.02, 2.02, 2.021, 2.027], "ωB97M-V_bond_orders": [0.57, 0.56, 0.56, 0.56, 0.56, 0.56]}], "ωB97M-V_charges_e": {"Sb": 2.39, "OH, on average": -0.56}, "most_positive_proton": {"on": "O", "ωB97M-V_charge_e": 0.393, "B3LYP-D4_bond_length_Å": 0.97}, "ωB97M-V_levels_eV": {"highest filled": -10.612, "lowest empty": 0.404}, "ωB97M-V_dipole_D": 3.66, "ωB97M-V_SMD_solvation_energy_kJ_per_mol": -309.4, "CCSD_T1_diagnostic": 0.0146, "B3LYP-D4_zero_point_energy_kJ_per_mol": 206.2, "B3LYP-D4_symmetric_stretch_of_the_bonds_to_the_centre_cm⁻¹": 555, "symmetry_number": 24, "searched": {"relaxations by the learned potential": 264, "constitutions ranked by DFT": 6, "forms that DFT began to relax": 5}, "its_clusters_with_outer_waters": [{"hydrogen_bonds_given_to_the_outer_waters": 6, "hydrogen_bonds_taken_from_them": 9, "ωB97M-V_charge_on_them_e": -0.35, "B3LYP-D4_bonds_to_the_centre_Å": {"OH": [2.006, 2.013, 2.022, 2.024, 2.035, 2.04]}, "ωB97M-V_chemical_potential_less_that_with_no_outer_waters_kJ_per_mol": 4.0}, {"hydrogen_bonds_given_to_the_outer_waters": 6, "hydrogen_bonds_taken_from_them": 9, "ωB97M-V_charge_on_them_e": -0.33, "B3LYP-D4_bonds_to_the_centre_Å": {"OH": [2.011, 2.015, 2.018, 2.019, 2.023, 2.037]}, "ωB97M-V_chemical_potential_less_that_with_no_outer_waters_kJ_per_mol": 5.3}, {"hydrogen_bonds_given_to_the_outer_waters": 6, "hydrogen_bonds_taken_from_them": 8, "ωB97M-V_charge_on_them_e": -0.3, "B3LYP-D4_bonds_to_the_centre_Å": {"OH": [2.009, 2.017, 2.018, 2.019, 2.029, 2.043]}, "ωB97M-V_chemical_potential_less_that_with_no_outer_waters_kJ_per_mol": 5.3}]}, {"species": "C₄H₆O₆", "spin": "singlet", "the_ligands'_movable_protons_are_on": {"carboxyl O": 2, "alcohol O": 2}, "most_positive_proton": {"on": "O", "ωB97M-V_charge_e": 0.438, "B3LYP-D4_bond_length_Å": 0.977}, "ωB97M-V_most_negative_donor's_charge_e": -0.63, "ωB97M-V_levels_eV": {"highest filled": -10.452, "lowest empty": 0.773}, "ωB97M-V_dipole_D": 5.71, "ωB97M-V_SMD_solvation_energy_kJ_per_mol": -78.4, "CCSD_T1_diagnostic": 0.0147, "B3LYP-D4_zero_point_energy_kJ_per_mol": 299.2, "symmetry_number": 1, "searched": {"relaxations by the learned potential": 220, "constitutions ranked by DFT": 1, "forms that DFT began to relax": 5}, "its_clusters_with_outer_waters": [{"hydrogen_bonds_given_to_the_outer_waters": 3, "hydrogen_bonds_taken_from_them": 6, "ωB97M-V_charge_on_them_e": 0.05, "ωB97M-V_chemical_potential_less_that_with_no_outer_waters_kJ_per_mol": 4.9}, {"hydrogen_bonds_given_to_the_outer_waters": 4, "hydrogen_bonds_taken_from_them": 5, "ωB97M-V_charge_on_them_e": 0.13, "ωB97M-V_chemical_potential_less_that_with_no_outer_waters_kJ_per_mol": 5.6}, {"hydrogen_bonds_given_to_the_outer_waters": 3, "hydrogen_bonds_taken_from_them": 4, "ωB97M-V_charge_on_them_e": 0.14, "ωB97M-V_chemical_potential_less_that_with_no_outer_waters_kJ_per_mol": -3.9}]}, {"species": "[Sb(C₄H₄O₆)(OH)₄]⁻", "spin": "singlet", "coordination_number": 6, "shape": "octahedral", "opposite_each_other": ["OH and OH", "OH and alcohol O of C₄H₄O₆", "OH and carboxyl O of C₄H₄O₆"], "bonds_to_the_centre": [{"donor": "alcohol O of C₄H₄O₆", "B3LYP-D4_lengths_Å": [2.012], "ωB97M-V_bond_orders": [0.54]}, {"donor": "carboxyl O of C₄H₄O₆", "B3LYP-D4_lengths_Å": [2.121], "ωB97M-V_bond_orders": [0.4]}, {"donor": "OH", "B3LYP-D4_lengths_Å": [1.984, 1.992, 2.004, 2.022], "ωB97M-V_bond_orders": [0.62, 0.61, 0.6, 0.55]}], "ωB97M-V_charges_e": {"Sb": 2.39, "C₄H₄O₆": -1.33, "OH, on average": -0.52}, "the_ligands'_movable_protons_are_on": {"alcohol O": 1, "carboxyl O": 1}, "most_positive_proton": {"on": "O", "ωB97M-V_charge_e": 0.423, "B3LYP-D4_bond_length_Å": 0.985}, "ωB97M-V_levels_eV": {"highest filled": -10.08, "lowest empty": 0.315}, "ωB97M-V_dipole_D": 9.02, "ωB97M-V_SMD_solvation_energy_kJ_per_mol": -281.1, "CCSD_T1_diagnostic": 0.0156, "B3LYP-D4_zero_point_energy_kJ_per_mol": 384.2, "symmetry_number": 1, "searched": {"relaxations by the learned potential": 264, "constitutions ranked by DFT": 30, "forms that DFT began to relax": 9}, "other_forms": [{"form": "[Sb(C₄H₃O₆)(OH)₃]⁻", "spin": "singlet", "shape": "octahedral", "donors": {"carboxyl O of C₄H₃O₆": 2, "alcohol O of C₄H₃O₆": 1, "OH": 3}, "the_ligands'_movable_protons_are_on": {"alcohol O": 1}, "free_energy_above_it_with_no_outer_waters_kJ_per_mol": {"ωB97M-V": -2.4, "PBE0-D3(BJ)": -2.4, "r²SCAN-D4": -0.2, "LC-ωPBE-D3(BJ)": -4.1}}], "B3LYP-D4_harmonic_wavenumbers_cm⁻¹": "42 56 68 108 124 138 163 172 181 206 209 219 224 234 255 268 272 278 292 317 335 374 489 509 543 555 564 572 580 594 620 684 697 789 817 847 897 909 930 936 956 958 1000 1091 1156 1206 1258 1281 1319 1332 1349 1355 1467 1702 1779 3071 3077 3210 3531 3762 3764 3767 3768", "B3LYP-D4_atoms_Å": "Sb 0.000 0.000 0.000; O -1.760 -0.468 -1.087; C -2.873 -0.142 -0.501; O -3.980 -0.321 -0.998; C -2.727 0.486 0.901; O -1.393 0.803 1.210; C -3.330 -0.469 1.950; O -2.768 -1.763 1.954; C -3.227 0.169 3.342; O -3.630 1.286 3.601; O -2.680 -0.606 4.269; H -3.335 1.405 0.895; H -4.409 -0.563 1.742; O 0.083 1.755 -0.964; O 1.518 0.448 1.197; O 0.947 -0.962 -1.465; O -0.227 -1.705 1.064; H -1.813 -1.758 1.669; H -2.452 -1.462 3.839; H 0.695 1.686 -1.715; H 1.873 1.321 0.960; H 1.888 -1.056 -1.237; H -0.003 -2.481 0.524", "forms_compared_with_outer_waters": {"about": "Each is from its own search, and as DFT left it. Their free energies are by ωB97M-V and the learned potential's vibrations, and are unsure by about 10 kJ/mol. ", "forms": [{"form": "[Sb(C₄H₄O₆)(OH)₄]⁻", "spin": "singlet", "shape": "octahedral", "donors": {"carboxyl O of C₄H₄O₆": 1, "alcohol O of C₄H₄O₆": 1, "OH": 4}, "the_ligands'_movable_protons_are_on": {"alcohol O": 1, "carboxyl O": 1}, "free_energy_kJ_per_mol": 0}, {"form": "[Sb(C₄H₃O₆)(OH)₃]⁻", "spin": "singlet", "shape": "octahedral", "donors": {"carboxyl O of C₄H₃O₆": 2, "alcohol O of C₄H₃O₆": 1, "OH": 3}, "the_ligands'_movable_protons_are_on": {"alcohol O": 1}, "free_energy_kJ_per_mol": 22}]}, "its_clusters_with_outer_waters": [{"hydrogen_bonds_given_to_the_outer_waters": 5, "hydrogen_bonds_taken_from_them": 8, "ωB97M-V_charge_on_them_e": -0.12, "B3LYP-D4_bonds_to_the_centre_Å": {"alcohol O of C₄H₄O₆": [2.012], "carboxyl O of C₄H₄O₆": [2.144], "OH": [1.991, 1.993, 1.996, 2.008]}, "ωB97M-V_chemical_potential_less_that_with_no_outer_waters_kJ_per_mol": -3.3}], "the_first_cluster's_B3LYP-D4_atoms_Å": "Sb 0.000 0.000 0.000; O -1.703 -0.468 -1.215; C -2.841 -0.429 -0.591; O -3.917 -0.658 -1.142; C -2.775 -0.087 0.908; O -1.494 0.332 1.305; C -3.228 -1.314 1.733; O -2.539 -2.491 1.407; C -3.138 -0.934 3.219; O -3.737 0.042 3.648; O -2.403 -1.672 4.023; H -3.500 0.726 1.074; H -4.299 -1.482 1.535; O -0.175 1.894 -0.593; O 1.362 0.390 1.398; O 1.253 -0.350 -1.514; O -0.001 -1.925 0.571; H -1.586 -2.306 1.209; H -1.999 -2.520 3.648; H 0.133 2.043 -1.522; H 1.739 1.295 1.263; H 1.801 -1.169 -1.381; H 0.106 -2.557 -0.193; O -6.353 -0.188 0.150; H -6.928 0.158 -0.550; H -5.493 -0.354 -0.296; O 2.907 -2.483 -1.127; H 3.154 -2.212 -0.202; H 3.720 -2.431 -1.651; O 0.394 -3.680 -1.460; H 1.331 -3.404 -1.525; H -0.074 -3.225 -2.201; O 0.663 -0.383 3.955; H 0.853 -0.009 3.061; H -0.303 -0.454 3.995; O 3.340 -1.572 1.388; H 2.721 -0.805 1.358; H 2.860 -2.202 1.964; O -1.162 -3.951 3.686; H -0.261 -3.673 3.377; H -1.492 -4.543 2.994; O -1.134 -2.278 -3.319; H -1.502 -1.713 -2.611; H -0.551 -1.653 -3.800; O 2.159 2.937 0.591; H 2.707 2.597 -0.150; H 1.253 2.863 0.219; O 1.189 -2.877 2.814; H 0.785 -2.576 1.961; H 1.099 -2.072 3.375; O 0.798 2.538 -3.137; H 0.634 1.717 -3.648; H 1.719 2.426 -2.821; O 3.110 1.681 -1.730; H 3.969 1.349 -2.028; H 2.531 0.886 -1.630; O 0.551 -0.145 -4.106; H 1.327 -0.353 -4.648; H 0.850 -0.256 -3.166"}], "run_times": ["a search by a learned potential (OrbMol-v2, with a cheap continuum), with single points by B3LYP-D4 in C-PCM water in PySCF, 2 runs (3 to 13 atoms): 18 to 80 s each on 8 vCPUs (AMD EPYC).", "relaxation of the likeliest forms by B3LYP-D4 in C-PCM water, in PySCF, 2 runs (13 to 16 atoms): 200 to 206 s each on 8 vCPUs (AMD EPYC).", "a search by a learned potential (OrbMol-v2, with a cheap continuum), with single points and forces by B3LYP-D4 in C-PCM water in PySCF (13 atoms): 68 s on 8 vCPUs (Intel Xeon).", "relaxation of the likeliest forms by B3LYP-D4 in C-PCM water, in PySCF (3 atoms): 17 s on 4 vCPUs (AMD EPYC).", "vibrations by B3LYP-D4 in C-PCM water, in PySCF (3 atoms): 5 s on 4 vCPUs (AMD EPYC).", "def2-TZVPD single points in PySCF, in four functionals in SMD water, and in ωB97M-V also in C-PCM and a vacuum, 10 runs (3 to 20 atoms): 11 to 1,105 s each on 4 vCPUs (AMD EPYC).", "vibrations by B3LYP-D4 in C-PCM water, in PySCF, 4 runs (13 to 23 atoms): 135 to 945 s each on 16 vCPUs (AMD EPYC, Intel Xeon).", "a search of outer waters by a learned potential (OrbMol-v2, with a cheap continuum), 8 runs (49 to 59 atoms): 627 to 1,727 s each on 32 vCPUs (AMD EPYC, Intel Xeon).", "relaxation with outer waters by B3LYP-D4 in C-PCM water, in PySCF, 7 runs (49 to 56 atoms): 474 to 1,197 s each on 16 vCPUs (AMD EPYC, Intel Xeon).", "vibrations with outer waters by B3LYP-D4 in C-PCM water, in PySCF, 15 runs (49 to 59 atoms): 1,158 to 3,980 s each on 32 vCPUs (AMD EPYC, Intel Xeon).", "def2-TZVPD single points in PySCF, in three functionals in SMD water, 6 runs (49 to 52 atoms): 741 to 1,033 s each on 16 vCPUs (AMD EPYC, Intel Xeon).", "a search by a learned potential (OrbMol-v2, with a cheap continuum), with single points by B3LYP-D4 in C-PCM water in PySCF (16 atoms): 230 s on 16 vCPUs (AMD EPYC).", "a search by a learned potential (OrbMol-v2, with a cheap continuum), with single points and forces by B3LYP-D4 in C-PCM water in PySCF (26 atoms): 671 s on 16 vCPUs (Intel Xeon).", "relaxation of the likeliest forms by B3LYP-D4 in C-PCM water, in PySCF (26 atoms): 582 s on 16 vCPUs (AMD EPYC).", "def2-TZVPD single points in PySCF, in four functionals in SMD water, and in ωB97M-V also in C-PCM and a vacuum, 3 runs (23 atoms): 683 to 841 s each on 8 vCPUs (AMD EPYC, Intel Xeon).", "relaxation with outer waters by B3LYP-D4 in C-PCM water, in PySCF (59 atoms): 1,033 s on 32 vCPUs (Intel Xeon).", "def2-TZVPD single points in PySCF, in three functionals in SMD water, 2 runs (56 to 59 atoms): 1,035 to 1,374 s each on 32 vCPUs (AMD EPYC)."]}